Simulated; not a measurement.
{"formula": "RbCr(SeO4)2", "space_group": "P-3", "property": "refractive index and optical absorption", "method": {"name": "r²SCAN by independent particles, moved to HSE06's gap, without excitons, local fields, phonons or spin–orbit coupling", "program": "dft", "known_error": "We have no test on magnets, and in our tests on 54 other crystals with direct gaps over 1.2 eV, it missed the refractive index measured below the gap by 3% on average."}, "notes": ["In a magnet one shift for all transitions is crude, and those within an ion's own shell, which colour many such crystals, are missing.", "The onsets share the error of HSE06's gap. In our tests on 44 magnetic insulators of 3d metals, HSE06 missed the measured gap, mostly an edge of absorption, by 0.7 eV on average, and was usually too wide.", "The remaining notes are on the crystal's structure and ground state.", "r²SCAN can choose the wrong magnetic order, or give one to a crystal that really has none."], "caution": "Some of these results are doubtful; see the notes after them.", "values": {"refractive_index_at_long_wavelengths": 1.71, "electronic_permittivity": 2.93, "refractive_index_at_589_nm": 1.73, "refractive_index_at_589_nm_by_polarisation": {"across c": 1.74, "along c": 1.73}, "birefringence_at_long_wavelengths": 0.011, "birefringence_at_589_nm": 0.012, "abbe_number": 46, "onset_of_direct_absorption_at_1_per_μm_eV": 5.19, "onset_above_band_gap_eV": 0.33, "onset_of_direct_absorption_at_10_per_μm_eV": 6.35, "direct_absorption_at_589_nm_per_μm": 0, "efficiency_of_an_ideal_solar_cell_0.5_μm_thick_by_direct_absorption_percent": 0.0}, "structure": {"cell": {"a": 4.957, "c": 8.599}, "sites": [["Rb", "1a", 0, 0, 0], ["Cr", "1b", 0, 0, 0.5], ["Se", "2d", "1/3", "2/3", 0.3017], ["O", "2d", "1/3", "2/3", 0.1136], ["O", "6g", 0.0336, 0.3341, 0.3627]], "relaxed_in": "r²SCAN", "starting_structure": "a calculated one, made by putting other elements into a structure from the Materials Project or the Crystallography Open Database and relaxing it with the learned potential PET-OMat"}, "ground_state": {"method": "r²SCAN", "program": "dft", "energy_above_hull_meV_per_atom": 0, "magnetic_order": "antiferromagnetic"}, "notes_on_the_results": {"notes": ["Every transition is moved up by 1.98 eV, which makes the least direct gap 4.88 eV, as in HSE06. That is also its band gap, to within 0.02 eV.", "The transition across r²SCAN's least direct gap is forbidden or nearly so: its Kane energy 2|p|²/m is under 0.01 eV. No transition at that point up to 3.0 eV higher has a mean Kane energy of 1 eV.", "Direct absorption that is under 1 per μm, but can still matter in a thick piece, begins at the least direct gap of 4.88 eV.", "Some polarisation reaches 1 per μm at 5.16 eV, and at 5.93 eV all of them do, a spread of 0.77 eV. By axis, it is first reached at 5.18 eV across c and 5.92 eV along c.", "Up to 12 eV, the mean ε₂, smoothed by 0.1 eV, has peaks of 1.4 at 6.5 eV, 3.8 at 7.7 eV, 2.9 at 8.7 eV and 3.0 at 11.7 eV.", "The order of its spins splits polarisations that the given structure makes alike, so the spread of the onsets is unsure, and the birefringence may owe something to that order.", "The remaining notes are on the crystal's structure and ground state.", "Without a U, the gap in r²SCAN of a compound with moments on an open d shell can be several times too narrow."]}, "run_times": {"this_property": ["HSE06 single point with band energies (24 atoms, 40 k-points, bands at 6 k-points, spin-polarised): 2.8 min on 32 vCPUs (Intel Xeon).", "r²SCAN single point with independent-particle optics (24 atoms, 144 k-points, 190 bands, k·p interpolation between the k-points, spin-polarised): 74 s on 16 vCPUs (AMD EPYC).", "r²SCAN single point with independent-particle optics (24 atoms, 144 k-points, 1 k-point for the optics, 49 empty bands, spin-polarised): 68 s on 16 vCPUs (Intel Xeon).", "Together these used 2.1 vCPU-hours."]}}